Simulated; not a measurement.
{"formula": "ZnCoAl4O8", "space_group": "F-43m", "property": "lattice thermal conductivity", "of": {"temperature_K": 300}, "method": {"name": "the phonons' Boltzmann equation with three-phonon, four-phonon and isotope scattering but none by spins, and wave-like tunnelling between branches, on forces from r²SCAN+U", "program": "The DFT code, phono3py 4.13 and FourPhonon 1.3, with our own scripts for the force constants", "known_error": "In our test of r²SCAN near 300 K on 44 crystals that are bonded in three dimensions, it lay typically 13% above single crystals' measured values and 50% above polycrystals', and one in ten was off by a factor of 2. None of those was a metal or a magnet, or held hydrogen."}, "notes": ["The conductivity is a mean over directions, for the perfect lattice as it is at 0 K, whether or not that survives to this temperature.", "The force constants were fitted to the forces in 28 randomly displaced supercells, with Born charges found by perturbation theory with PBEsol+U, on the crystal as relaxed in that, with a U of 3.32 eV on Co.", "The strongest bonds set the cubic forces' share, which says little of a loosely held atom.", "The carriers' medians are weighted by the heat that each mode carries, and that of the free path needn't be the product of the other two. These medians follow whichever modes still carry the heat, so more scattering can raise them.", "Branches are counted from the lowest at each wavevector.", "The phonons' mesh has 729 wavevectors, and a listed mode's share of the heat is that of all its equivalent wavevectors together. The modes nearest Γ also stand for the longer waves that the mesh misses, so their shares, and those of the lowest frequencies, depend on the mesh.", "Tunnelling between branches is in the conductivity, and is left out of the shares of the heat and of the medians.", "The crystal is taken as perfectly ordered, and any mixing of its elements on one kind of site, as in a solid solution, would usually lower the conductivity, and greatly if their masses differ widely.", "An element's sites are numbered in the order in which the structure lists them.", "The heat capacity and the diffusivity too are the vibrations' alone.", "Wavevectors q are in the reciprocal axes of the conventional cell.", "The remaining notes are on the crystal's structure and ground state.", "In our tests on oxides, the gap in r²SCAN with a U missed measured ones by 0.5 eV on average, and was about as often too wide as too narrow.", "r²SCAN+U can choose the wrong magnetic order, or give one to a crystal that really has none."], "structure": {"cell": {"a": 8.093}, "sites": [["Zn", "4a", 0, 0, 0], ["Co", "4c", 0.25, 0.25, 0.25], ["Al", "16e", 0.6249, 0.6249, 0.6249], ["O", "16e", 0.3896, 0.3896, 0.3896], ["O", "16e", 0.8608, 0.8608, 0.8608]], "relaxed_in": "r²SCAN+U (U = 2.3 eV on Co)", "starting_structure": "a calculated one, made by putting other elements into a structure from the Materials Project or the Crystallography Open Database and relaxing it with the learned potential PET-OMat"}, "values": {"conductivity_W_per_m_K": 29, "isotopically_pure_conductivity_W_per_m_K": 30, "conductivity_in_100_nm_grains_W_per_m_K": 15, "frequency_below_which_heat_is_carried_in_100_nm_grains_cm-1": {"50%": 134, "90%": 373}, "percent_of_heat_by_the_lowest_three_branches_in_100_nm_grains": 63, "lattice_thermal_diffusivity_mm2_per_s": 9.8, "isochoric_heat_capacity_MJ_per_m3_K": 2.97, "heat_carriers": {"median_free_path_nm": 110, "median_speed_km_per_s": 4.4, "median_lifetime_ps": 20, "percent_of_heat_capacity_that_carries_half_the_heat": 0.9}, "frequency_below_which_heat_is_carried_cm-1": {"50%": 103, "90%": 303}, "percent_of_heat_by_frequency_cm-1": {"0 to 50": 10, "50 to 100": 37, "100 to 150": 30, "150 to 200": 4, "200 to 250": 2, "250 to 300": 7, "300 to 350": 4, "350 to 400": 1, "over 400": 5}, "percent_of_heat_by_branch": {"1": 27, "2": 30, "3": 24, "4": 1, "5": 0, "6": 1, "7 to 42": 18}, "modes_that_carry_the_most_heat": [{"branch": 3, "at": "q = (1/9, 1/9, 1/9)", "equivalent_wavevectors": 8, "frequency_cm-1": 74, "speed_km_per_s": 9.1, "lifetime_ps": 49, "percent_of_heat": 8.9}, {"branch": 1, "at": "q = (1/9, 1/9, 1/9)", "equivalent_wavevectors": 8, "frequency_cm-1": 35, "speed_km_per_s": 4.3, "lifetime_ps": 100, "percent_of_heat": 4.3}, {"branch": 2, "at": "q = (1/9, 1/9, 1/9)", "equivalent_wavevectors": 8, "frequency_cm-1": 35, "speed_km_per_s": 4.3, "lifetime_ps": 100, "percent_of_heat": 4.3}, {"branch": 3, "at": "q = (1/3, 1/9, 1/9)", "equivalent_wavevectors": 24, "frequency_cm-1": 128, "speed_km_per_s": 7.5, "lifetime_ps": 16, "percent_of_heat": 4.1}, {"branch": 2, "at": "q = (1/3, 1/9, 1/9)", "equivalent_wavevectors": 24, "frequency_cm-1": 77, "speed_km_per_s": 4.8, "lifetime_ps": 34, "percent_of_heat": 3.6}, {"branch": 1, "at": "q = (1/3, 1/9, 1/9)", "equivalent_wavevectors": 24, "frequency_cm-1": 71, "speed_km_per_s": 5.2, "lifetime_ps": 28, "percent_of_heat": 3.6}, {"branch": 3, "at": "q = (2/9, 0, 0)", "equivalent_wavevectors": 6, "frequency_cm-1": 73, "speed_km_per_s": 7.9, "lifetime_ps": 37, "percent_of_heat": 3.5}, {"branch": 3, "at": "q = (2/9, 2/9, 0)", "equivalent_wavevectors": 12, "frequency_cm-1": 113, "speed_km_per_s": 7.8, "lifetime_ps": 22, "percent_of_heat": 3.4}], "heat_capacity_weighted_anharmonic_linewidth_percent_of_frequency": 0.77, "cubic_forces_at_classical_thermal_displacements_percent_of_harmonic": 13, "four_phonon_percent_of_heat_carrying_phonons_scattering": 3, "tunnelling_percent_of_conductivity": 3}, "ground_state": {"method": "r²SCAN+U", "program": "dft", "energy_above_hull_meV_per_atom": 1, "magnetic_order": "antiferromagnetic"}, "notes_on_the_results": {"notes": ["The forces are those of the antiferromagnetic state that was calculated, at 0 K. Its spins or orbitals then have less symmetry than the crystal, so the fit averages the force constants over their domains, and misses the harmonic forces by 0.5%. Heat that the spins carry is left out, and so is their scattering of phonons. That scattering would lower the lattice's part, above all where the spins are disordered. In our test at 300 K, MnF₂, MnO and MnTe, and NiO and Fe₂O₃ with a U, came out at 0.7 to 1.4 times their measured conductivities, but Cr₂O₃ at 3.4 times.", "The conductivity would be 3% higher without four-phonon scattering, and unchanged in the relaxation-time approximation.", "Our own correction for the longest sound waves, which phono3py's mesh samples poorly, gives 14% of the conductivity.", "The grains' walls are taken to scatter every phonon. The conductivity in grains includes 0.73 W/(m K) of tunnelling, which was calculated again with the walls' scattering added to the modes' widths.", "Tunnelling isn't calculated again for the mean values without four-phonon scattering and with one isotope of each element, but is held at 0.95 W/(m K).", "By the fitted force constants, the lowest optical mode at Γ is 197 cm⁻¹, with 64% of its kinetic energy on Zn and 27% on Co; and the lowest mode of the waves that double the cell, at L, is 122 cm⁻¹, moving the atoms mostly across the wavevector, with 30% of its kinetic energy on O (15% on O2 and 15% on O1), 28% on Al, 25% on Zn and 16% on Co. A mode can be low because its atoms are heavy, so these shares needn't show which atom is held most loosely.", "A separate calculation of its harmonic spectrum, by frozen waves, found no imaginary mode at its own wavevectors."]}, "run_times": {"this_property": ["Drawing of randomly displaced supercells: 2 s on 4 vCPUs (Intel Xeon).", "r²SCAN+U single point, 20 runs (spin-polarised): from 20 s (84 atoms, 2×2×2 k-mesh) to 2.2 min (140 atoms, 4 k-points) on 16 vCPUs, summing to 15 min.", "r²SCAN+U single point, 5 runs (spin-polarised): from 4 s (112 atoms, 2×2×2 k-mesh) to 5 s (140 atoms, 2×2×2 k-mesh) on one H100 GPU, summing to 22 s.", "r²SCAN+U single point, 7 runs (spin-polarised): from 74 s (112 atoms, 6 k-points) to 8.0 min (112 atoms, 2×2×2 k-mesh) on 4 vCPUs, summing to 24 min.", "PBEsol+U single point, 3 runs (28 atoms, spin-polarised): from 19 s (36 k-points) to 54 s (150 k-points) on 4 vCPUs (Intel Xeon), summing to 95 s.", "PBEsol+U search for the lowest filling of the orbitals (28 atoms, 8 k-points, spin-polarised, light settings): 24 s on 4 vCPUs (AMD EPYC 7R43).", "PBEsol+U relaxation (28 atoms, 36 k-points, spin-polarised, 5 steps): 25 s on 4 vCPUs (AMD EPYC).", "PBEsol+U single point with band energies, 3 runs (28 atoms, 150 k-points, spin-polarised): from 53 s (bands at 12 k-points) to 2.1 min (bands at 66 k-points) on 4 vCPUs, summing to 4.5 min.", "PBEsol+U DFPT permittivity and Born charges with their ground state (28 atoms, 36 k-points, 144-point k-mesh for the field's response in a reduced basis, spin-polarised): 95 s on 16 vCPUs (AMD EPYC).", "phono3py and FourPhonon, phonon Boltzmann transport with three-phonon scattering and randomly sampled four-phonon processes, after a fit of force constants to given forces (14 atoms, 729 three-phonon q-points): 2.6 min on 16 vCPUs (AMD EPYC).", "Together these used 7.1 vCPU-hours and 22 s of an H100."]}}